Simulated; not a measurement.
{"formula": "AgSbSeS", "space_group": "P4/mmm", "property": "electric field gradients and quadrupole couplings", "method": {"name": "r²SCAN", "program": "dft", "known_error": "In our tests on 74 crystals, 83 quadrupole couplings of various elements lay typically 10% from the measured ones, and within 25% four times in five, though small ones can be far off."}, "notes": ["The gradients are for atoms at rest. Vzz is the tensor's principal value of largest size. A coupling is the size of eQVzz/h, for the isotope's tabulated quadrupole moment Q (Stone, IAEA, INDC(NDS)-0833, 2021).", "Spin–orbit coupling is left out, which can move the gradients at and beside Sb. In our tests it moved some heavy elements' by next to nothing, and Bi's in Bi₂Se₃ by over half.", "The remaining notes are on the crystal's structure and ground state.", "r²SCAN puts Cu's and Ag's filled d levels too high, so such a compound's gap is typically 0.6 to 1.1 eV too narrow, and can close."], "caution": "Some of these results are doubtful; see the notes after them.", "values": {"sites": {"Ag": {"Vzz_1e21_V_per_m2": 1.69, "asymmetry": 0.0}, "Sb": {"Vzz_1e21_V_per_m2": -7.37, "asymmetry": 0.0, "Vzz_axis": "along c (towards a neighbouring Se)", "isotope": "121Sb", "quadrupole_coupling_size_MHz": 96.8, "highest_NQR_line_MHz": 29.0}, "Se": {"Vzz_1e21_V_per_m2": 20.4, "asymmetry": 0.0}, "S": {"Vzz_1e21_V_per_m2": -11.3, "asymmetry": 0.0, "isotope": "33S", "quadrupole_coupling_size_MHz": 19.0, "highest_NQR_line_MHz": 9.51}}}, "structure": {"cell": {"a": 3.943, "c": 5.699}, "sites": [["Ag", "1a", 0, 0, 0], ["Sb", "1d", 0.5, 0.5, 0.5], ["Se", "1c", 0.5, 0.5, 0], ["S", "1b", 0, 0, 0.5]], "relaxed_in": "r²SCAN", "starting_structure": "a calculated one from the Alexandria database"}, "ground_state": {"method": "r²SCAN", "program": "dft", "energy_above_hull_meV_per_atom": 116, "magnetic_order": "none"}, "notes_on_the_results": {"notes": ["By Löwdin's projections, Sb's p orbital along the axis of Vzz holds 0.87 electrons, and the two across it 0.81 each on average. These counts move charge from anions to cations, so they compare only between sites with like neighbours, and to about 0.03 electron. In our tests an imbalance of under 0.2 electron followed the gradient poorly.", "At Ag, Se and S, a coarser mesh of k-points may change the gradient by up to a quarter, or by 0.04 × 10²¹ V/m² where it is small."]}, "run_times": {"this_property": ["r²SCAN single point with electric field gradients (4 atoms, 10,976 k-points): 24 s on 16 vCPUs (Intel Xeon).", "r²SCAN single point with electric field gradients (4 atoms, 4,500 k-points): 35 s on 4 vCPUs (Intel Xeon).", "r²SCAN single point (4 atoms, 2,304 k-points): 33 s on 4 vCPUs (Intel Xeon).", "Together these used 11 vCPU-minutes."]}}